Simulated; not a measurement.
{"material": "amorphous Ge₂₂In₁₄S₅₈Se₆", "nominal_atomic_percent": {"Ge": 22.0, "In": 14.0, "S": 58.0, "Se": 6.0}, "how_its_cells_were_made": "A learned potential (a NEP) cooled 6 melts of about 100 atoms (starting temperature 1200 K) at 0.7 K/ps, under 0.3 GPa, and another, PET-MAD, annealed them. VASP, in r²SCAN+rVV10 without spin, then relaxed each glass's atoms and volume at 0 K. The melts were cooled under a load, which was chosen to bring six trial glasses near their measured densities. So fast a quench leaves more disorder than a real glass has, and the composition may really crystallise or unmix.", "cell": "Number 3 of 6. One cell's values scatter about the glass's.", "atoms_in_the_cell": {"Ge": 22, "In": 14, "S": 58, "Se": 6}, "structure": {"method": "A learned potential's quench, last relaxed in r²SCAN+rVV10 by our DFT code.", "cubic_cell_side_angstrom": 13.957, "positions_angstrom": {"Ge": [[12.91, 9.77, 6.65], [6.99, 11.46, 13.08], [0.26, 12.88, 7.1], [8.57, 11.11, 3.06], [6.88, 5.89, 6.57], [1.03, 10.41, 1.76], [3.08, 3.48, 3.56], [9.93, 3.92, 12.86], [3.61, 5.82, 1.09], [9.1, 13.67, 0.87], [9.84, 0.0, 4.53], [12.32, 0.31, 13.31], [2.31, 10.18, 7.7], [12.99, 3.41, 11.34], [1.87, 2.07, 6.73], [11.07, 5.47, 2.27], [5.15, 11.9, 6.86], [4.44, 2.58, 0.42], [4.8, 0.65, 8.08], [7.37, 6.15, 10.3], [6.77, 5.16, 13.53], [0.69, 6.05, 9.37]], "In": [[6.34, 9.29, 4.7], [7.83, 2.3, 7.05], [12.81, 10.64, 13.34], [8.99, 9.31, 11.75], [12.21, 1.91, 7.21], [10.77, 4.77, 9.49], [9.82, 5.06, 5.23], [12.79, 8.5, 3.13], [12.25, 2.38, 2.85], [4.78, 11.6, 1.97], [12.57, 8.5, 9.93], [4.02, 7.28, 7.89], [5.29, 8.54, 0.45], [1.67, 0.44, 1.28]], "S": [[7.0, 13.49, 0.11], [3.55, 0.7, 13.63], [11.41, 8.86, 12.19], [3.41, 10.82, 5.87], [3.03, 4.14, 13.73], [12.48, 6.32, 8.46], [8.11, 11.56, 11.23], [8.66, 7.85, 9.81], [8.4, 8.95, 3.33], [1.42, 0.18, 5.67], [3.8, 9.33, 9.12], [7.65, 9.4, 13.93], [13.04, 0.09, 1.46], [12.65, 12.63, 11.91], [6.34, 1.98, 8.95], [10.11, 11.77, 4.51], [6.48, 2.94, 13.39], [9.21, 1.11, 2.64], [6.7, 12.33, 3.39], [5.88, 5.64, 8.62], [5.23, 7.09, 5.61], [13.71, 2.02, 12.89], [11.66, 7.33, 1.3], [1.36, 11.86, 8.76], [7.0, 4.0, 5.43], [8.48, 4.25, 10.31], [13.44, 11.57, 5.48], [2.2, 5.66, 7.8], [8.82, 6.87, 6.64], [4.94, 12.55, 8.97], [4.65, 9.24, 2.82], [11.79, 10.28, 8.49], [11.91, 0.86, 4.8], [6.89, 10.59, 6.7], [0.13, 3.42, 6.79], [12.77, 10.82, 1.92], [12.65, 13.77, 8.34], [5.78, 6.34, 11.86], [1.3, 8.72, 3.12], [0.81, 7.78, 10.72], [8.99, 5.22, 2.95], [10.17, 3.46, 7.18], [5.87, 6.01, 1.45], [11.55, 2.43, 9.99], [11.77, 5.22, 11.96], [1.32, 10.35, 13.54], [2.83, 5.66, 3.17], [5.09, 0.02, 5.95], [3.53, 3.22, 5.72], [3.07, 7.58, 13.9], [8.64, 0.12, 6.35], [11.65, 3.79, 0.91], [4.85, 2.5, 2.62], [2.84, 1.62, 8.68], [8.84, 5.89, 13.58], [10.13, 0.75, 13.16], [0.86, 8.63, 7.0], [9.73, 11.59, 1.13]], "Se": [[1.1, 4.01, 10.48], [2.33, 12.29, 2.74], [11.5, 8.46, 5.32], [4.64, 11.09, 13.31], [12.34, 4.85, 4.21], [1.11, 2.44, 2.79]]}}, "density": {"method": "The volume that VASP's r²SCAN+rVV10 gave after the learned potential's quench.", "known_error": "It was about 4% under the measured density in 32 chalcogenide glasses and films.", "g_per_cm3": 3.38}, "thermal_conductivity": {"method": "Calculated by the harmonic theory of Allen and Feldman, in r²SCAN+rVV10 without spin, by our plane-wave PAW DFT code. That relaxed the cell's atoms again at its volume, to 0.003 eV/Å, and found its force constants by perturbation theory, at 300 eV and Γ. They were interpolated to 4×4×4 wavevectors, with the long-ranged forces of the Born charges. A mode's diffusivity sums its couplings to the others by the heat flux, and we gave that sum's delta function a Gaussian's standard deviation of 0.58 meV, which is four spacings of the lower half of the modes. The modes have Bose–Einstein statistics, and the structure is frozen at every temperature. Anharmonicity, the long free paths of sound waves, any electrons' heat and a film's interfaces are left out.", "known_error": "It usually reads low, and it failed its check on changes. For about 35 chalcogenide glasses and films at room temperature, it gave a median of about 0.75 of the measured value, and 0.6 to 1.15 for eight in ten. Most bulk selenides read about 0.7, as did Ge₂Sb₂Te₅, the best-measured film, while one laboratory's films and two Te-rich glasses mostly read high. It followed the changes among bulk Ge–Ga–Se glasses, but among like tellurides it did worse than assuming none. Other temperatures are unchecked, and many such glasses soften or crystallise below 600 K.", "at_300_k_w_per_m_k": 0.196, "along_x_y_and_z_at_300_k_w_per_m_k": [0.202, 0.223, 0.162], "by_temperature_w_per_m_k": {"100 K": 0.157, "150 K": 0.176, "200 K": 0.186, "250 K": 0.192, "300 K": 0.196, "400 K": 0.2, "500 K": 0.202, "600 K": 0.203}}, "dielectric_response": {"method": "Perturbation theory in r²SCAN+rVV10 by our DFT code, on one shifted k-point, with the ions' part from the harmonic modes at Γ. One soft mode can dominate that part in a cell.", "known_error": "These weren't checked against measurements, and defect levels in a quenched cell's gap can inflate them. In 99 chalcogenide cells the electronic constant was a median 6% above that of a method in VASP, and the static one 9%.", "electronic_dielectric_constant": 5.06, "static_dielectric_constant": 12.1, "mean_born_charges_e": {"Ge": 2.61, "In": 2.86, "S": -1.54, "Se": -1.39}}, "run_times": ["r²SCAN+rVV10 relaxation, perturbation theory with a field and Allen–Feldman sums in our DFT code (100 atoms): 629 s on 16 vCPUs (AMD EPYC)."]}